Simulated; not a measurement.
{"formula": "AgScP2S6", "space_group": "P-31c", "property": "point defect", "of": {"defect": "N on S's site"}, "method": {"name": "DD-RSH-CAM supercell at one k-point, with the atoms held where r²SCAN+rVV10 left them after a search in PBEsol, and corrected for its size", "program": "VASP 6.6.1, with our DFT code for the band gap and the permittivities, and pydefect 0.10.1 for the correction", "known_error": "Four deep acceptors' levels were 0.4 to 1.2 eV deeper than measured."}, "notes": ["Charges from +1 to −1 were calculated, in a supercell of 60 atoms whose images lie 10.7 Å apart. There, at one mean-value k-point, away from Γ, VASP relaxed seven defect structures with PBEsol, and then, with r²SCAN+rVV10, the best at each charge that the defect held. A relaxation stops, often at its first step in the second functional, once it is predicted to gain under 4 meV more in the first or 8 meV in the second, and that gain is counted. One that runs out of steps may have up to 50 meV left. The size correction (after Kumagai and Oba) uses a static permittivity of 5.4 to 12.4 by axis.", "Only the nearest neighbours are listed, so longer bonds may be left out.", "The remaining notes are on the crystal's structure and ground state.", "r²SCAN+rVV10 puts Cu's and Ag's filled d levels too high, so such a compound's gap is typically 0.6 to 1.1 eV too narrow, and can close."], "caution": "Some of these results are doubtful; see the notes after them.", "values": {"host_band_gap_eV": 3.57, "stable_charges": [0, -1], "further_charges_may_be_stable": true, "transition_levels": [{"charges": "0/-1", "above_valence_band_eV": 0.75, "below_conduction_band_eV": 2.82}]}, "structure": {"cell": {"a": 6.163, "c": 12.914}, "sites": [["Ag", "2c", "1/3", "2/3", 0.25], ["Sc", "2a", 0, 0, 0.25], ["P", "4f", "1/3", "2/3", 0.6644], ["S", "12i", 0.0303, 0.3383, 0.6209]], "relaxed_in": "r²SCAN+rVV10", "starting_structure": "a measured one from the Crystallography Open Database"}, "ground_state": {"method": "r²SCAN+rVV10", "program": "our DFT code", "energy_above_hull_meV_per_atom": 0, "magnetic_order": "none"}, "notes_on_the_results": {"notes": ["VASP then ran DD-RSH-CAM on two of the defect's structures and on the perfect cell, with the atoms held. Those are the states that were stable in r²SCAN or might become so, and the hybrid hasn't tested any other charge. The valence-band top is the perfect cell's highest level, moved by r²SCAN's step from its k-point to the true top, and the gap of 3.6 eV is DD-RSH-CAM's by our DFT code. DD-RSH-CAM's share of exact exchange falls from 100% at short range to 16% at long range, which is the inverse of the crystal's electronic permittivity, and is half way between at 0.4 Å.", "As the Fermi level rises through the gap, the defect's charge goes from 0 to −1. (0/−1) lies 0.75 eV above the valence-band top and 2.82 eV below the conduction-band bottom. No positive state was found to be stable in the gap (but no starting structure put a second hole into the first one's distortion).", "Counting from the valence-band top, the study from r²SCAN+rVV10's energies, in HSE06's gap of 3.0 eV, has (0/−1) at 0.87 eV. That puts (0/−1) 2.09 eV below HSE06's conduction-band bottom. That study's energy at a charge of 0 isn't plain r²SCAN's, whose self-interaction tends to spread a carrier. The trapped hole's energy is taken from its orbital, as calculated in the same structure without that carrier.", "At a charge of −1, it has 1 P at 1.58 Å, where S had 1 P at 2.03 Å, and lies 0.5 Å off the site, and one Ag atom has moved 1.1 Å towards the defect's site. At a charge of 0, with one unpaired electron and 87% of the atoms' spin on one Ag and four S, it has 1 P at 1.57 Å, where S had 1 P at 2.03 Å, and lies 0.6 Å off the site, and one Ag atom has moved 1.1 Å towards the defect's site.", "At a charge of 0, DD-RSH-CAM leaves a force of 0.8 eV/Å, net of any in the perfect cell, on an atom, so that state might gain up to some tenths of an eV by relaxing. With self-interaction taken out, the study in r²SCAN traps a hole 0.87 eV from the valence-band top, at a charge of 0. Methods can differ by half an eV or more on such a carrier, even on one structure."]}, "run_times": {"this_property": ["Our DFT code, r²SCAN DFPT permittivity and Born charges with their ground state (20 atoms, 48 k-points, further k-points of its own for the field's response): 28 s on 16 vCPUs (AMD EPYC).", "Our DFT code, RPA@r²SCAN dielectric matrix at one q-point with its ground state (20 atoms, 4 k-points, 1,772 empty bands, 150 eV screening cutoff): 67 s on 16 vCPUs (AMD EPYC).", "Our DFT code, DD-RSH-CAM single point (20 atoms, 32 k-points): 73 s on 16 vCPUs (AMD EPYC).", "Our DFT code, DD-RSH-CAM's screened stand-in single point with band energies (20 atoms, 32 k-points, bands at 4 k-points): 2.3 min on 16 vCPUs (AMD EPYC).", "Our DFT code, r²SCAN single point, 2 runs (20 atoms): 9 s (32 k-points) and 14 s (108 k-points) on 4 vCPUs (AMD EPYC).", "Our DFT code, r²SCAN single point with band energies, 3 runs (20 atoms, 32 k-points): from 7 s (bands at 31 k-points) to 9 s (bands at 26 k-points) on 16 vCPUs (AMD EPYC), summing to 24 s.", "Our DFT code, r²SCAN single point with band energies (20 atoms, 75 k-points, bands at 4 k-points): 10 s on 4 vCPUs (AMD EPYC).", "Our DFT code, HSE06 single point with band energies (20 atoms, 32 k-points, bands at 4 k-points): 1.7 min on 16 vCPUs (AMD EPYC).", "Our DFT code, r²SCAN DFPT Γ-point phonons, permittivity and Born charges with their ground state (20 atoms, 48 k-points, further k-points of its own for the field's response): 64 s on 16 vCPUs (AMD EPYC).", "pydefect, finite-size charge corrections, 24 runs: 2 to 5 s each on 4 vCPUs (AMD EPYC), summing to 82 s.", "Its runs, timed or not, include those on the perfect crystal, and the semilocal search for the defect's structures."]}}